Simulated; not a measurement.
{"formula": "NiPtNbO6", "space_group": "P4_2nm", "property": "band gap", "method": {"name": "HSE06, without phonons or spin–orbit coupling", "program": "dft", "known_error": "In our tests HSE06 and r²SCAN disagreed on which magnets are half-metals, as on Co₂MnSi and Co₂FeSi, and we have no test of one spin's gap against measurement."}, "notes": ["HSE06 exaggerates a metal's splitting of the spins, and can make a half-metal of one that really has no such gap, or no moments.", "The calculation keeps the crystal's symmetry, so it could miss a gap that needs orbitals or charges to order, or atoms to pair.", "Spin–orbit coupling, which is left out, can open a gap in a partly filled 4d or 5d shell.", "The remaining notes are on the crystal's structure and ground state.", "r²SCAN+U can choose the wrong magnetic order, or give one to a crystal that really has none."], "caution": "The crystal's structure or ground state is in some doubt; see the notes after the results.", "values": {"band_gap_eV": 0.0, "gap_of_one_spin_eV": 2.76, "sizes_of_the_largest_moments_within_atomic_spheres_μB": {"Ni": 1.76, "Pt": 0.3, "O": 0.16}}, "structure": {"cell": {"a": 4.657, "c": 9.166}, "sites": [["Ni", "2a", 0, 0, 0], ["Pt", "2a", 0, 0, 0.3338], ["Nb", "2a", 0, 0, 0.673], ["O", "4c", 0.1902, 0.1902, 0.5024], ["O", "4c", 0.1948, 0.1948, 0.1706], ["O", "4c", 0.2038, 0.2038, 0.8273]], "relaxed_in": "r²SCAN+U (U = 2.4 eV on Ni)", "starting_structure": "a calculated one from the Alexandria database"}, "ground_state": {"method": "r²SCAN+U", "program": "dft", "energy_above_hull_meV_per_atom": 61, "band_gap_eV": 0.0, "band_gap_with_spin_orbit_eV": 0.0, "magnetic_order": "ferromagnetic", "kind_of_order_is_decided_in_this_method": false}, "notes_on_the_results": {"notes": ["The bands touch, cross or nearly do, so any gap is under 0.05 eV.", "The band edges aren't followed once the gap has closed, so how far the bands overlap or have crossed is unknown.", "It is a half-metal in HSE06: the majority spin has a gap of 2.76 eV, with the Fermi level about 0.4 eV above the gap's lower edge.", "In r²SCAN+U it isn't a half-metal.", "The remaining notes are on the crystal's structure and ground state.", "The magnetic order is undecided, since the lowest states are too close to rank with confidence.", "The crystal comes out as a metal with its U, which suits insulators: a U favours moments, and an order of charges or orbitals that would open a gap can be missed.", "Spin–orbit coupling takes the ground state's density of states at the Fermi level from 0.30 to 0.43 per eV per atom."]}, "run_times": {"this_property": ["HSE06 single point with band energies, 2 runs (18 atoms, 64 k-points, bands at 10 k-points, spin-polarised): 91 s to 1.9 min each on 16 vCPUs (AMD EPYC).", "PBEsol+U single point, 2 runs (18 atoms, 18 k-points, spin-polarised): 11 to 15 s each on 4 vCPUs (AMD EPYC).", "PBEsol+U search for the lowest filling of the orbitals (18 atoms, 18 k-points, spin-polarised, light settings): 84 s on 4 vCPUs (AMD EPYC).", "Together these used 62 vCPU-minutes."]}}